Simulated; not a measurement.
{"formula": "CoCrO3", "space_group": "R-3", "property": "electronic permittivity and Born charges", "method": {"name": "HSE06 perturbation theory, with the ions held, on the structure from r²SCAN+U (U = 2.3 eV on Co and 1 eV on Cr), in its magnetic order", "program": "dft", "known_error": "In our tests of HSE06 on 15 magnetic insulators, beside four in which it gave no value or didn't finish, the electronic permittivity was typically 6% from the measured one, and no crystal's mean error was much over 10%, except in two compounds of Eu, whose values were 20 and 51% too high."}, "notes": ["The indices and the reflectance, at normal incidence, hold well below the gap and above the vibrations, and the polarisability is by Clausius and Mossotti's relation. A single permittivity is a mean over directions, and the single index and the reflectance follow from the mean electronic permittivity. The principal indices are listed lowest first, and the birefringence is their spread.", "Tensors have x along a and y in the plane of a and b, and a Born tensor is that of the atom at its site's listed position, with a row for each direction of the field.", "The structure's stability wasn't tested in HSE06.", "The remaining notes are on the crystal's structure and ground state.", "In our tests on oxides, the gap in r²SCAN with a U missed measured ones by 0.5 eV on average, and was about as often too wide as too narrow.", "r²SCAN+U can choose the wrong magnetic order, or give one to a crystal that really has none."], "structure": {"cell": {"a": 4.857, "c": 13.378}, "sites": [["Co", "6c", 0, 0, 0.1559], ["Cr", "6c", 0, 0, 0.3501], ["O", "18f", 0.007, 0.3087, 0.7523]], "relaxed_in": "r²SCAN+U (U = 2.3 eV on Co and 1 eV on Cr)", "starting_structure": "a calculated one from the Open Quantum Materials Database"}, "values": {"electronic_permittivity": 6.2, "refractive_index": 2.49, "principal_refractive_indices": [2.474, 2.474, 2.525], "birefringence": 0.051, "reflectance_below_the_gap": 0.182, "electronic_polarisability_Å3_per_formula_unit": 6.9, "electronic_permittivity_tensor": [[6.12, 0, 0], [0, 6.12, 0], [0, 0, 6.37]], "born_charges_e": [{"site": "Co", "mean": 2.6, "tensor": [[2.63, -0.21, 0], [0.21, 2.63, 0], [0, 0, 2.55]]}, {"site": "Cr", "mean": 3.26, "tensor": [[3.07, 0.41, 0], [-0.41, 3.07, 0], [0, 0, 3.64]]}, {"site": "O", "mean": -1.95, "tensor": [[-1.75, 0.26, -0.72], [0.4, -2.04, -0.39], [-0.82, -0.47, -2.06]]}]}, "ground_state": {"method": "r²SCAN+U", "program": "dft", "energy_above_hull_meV_per_atom": 61, "magnetic_order": "antiferromagnetic"}, "run_times": {"this_property": ["HSE06 single point (10 atoms, 4×4×4 k-mesh, spin-polarised): 52 s on 16 vCPUs (AMD EPYC).", "HSE06 DFPT permittivity and Born charges with their ground state (10 atoms, 4×4×4 k-mesh, further k-points of its own for the field's response, spin-polarised): 88 s on 16 vCPUs (AMD EPYC).", "Together these used 37 vCPU-minutes."]}}